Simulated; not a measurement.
{"material": "amorphous Sb₁₁Ga₁₀S₇₉", "family": "chalcogenide glasses", "design": {"Ge": 0, "As": 0, "Sb": 11, "Si": 0, "Ga": 10, "chalcogens": {"S": 100}}, "nominal_atomic_percent": {"Sb": 11, "Ga": 10, "S": 79.0}, "method": "One small cell of this glass, which a learned potential quenched from the melt. r²SCAN-D3 in the DFT code relaxed the atoms without spin, in a cell whose volume the potential had set, and HSE06 was run on the result. A gap lies between a cell's highest filled and lowest empty levels at Γ. The gap without tail states leaves about four orbitals per hundred atoms out of each band. The formation energy is from the elements' crystals, with no correction. The quench is many orders of magnitude faster than any real melt's, and the glass has no hydrogen or pores, so a deposited film may be denser or lighter. This composition may crystallise or unmix when it is really melted. In tests r²SCAN-D3 lowered the potential's resting cells by 20 to 75 meV/atom, so the potential's structures are approximate. No glass with Sb and without Ge was compared with measurements. In such selenides this potential has given Sb four Se at 2.72 Å, where measured Ge–Ga–Sb–Se glasses have three at 2.58 Å, so this network may be its artefact.", "check_against_measurements": "None of these values has been checked against measurements.", "atoms_in_the_cell": {"Ga": 8, "S": 62, "Sb": 8}, "shows_crystalline_order": false, "formation_energy_ev_per_atom": -0.146, "relaxation": {"converged": true, "steps": 32, "energy_change_ev": -2.483, "largest_force_left_ev_per_angstrom": 0.036}, "structure_from_the_learned_potential": {"cubic_cell_side_angstrom": 12.679, "positions_angstrom": {"Ga": [[7.794, 12.494, 2.061], [4.434, 9.799, 11.048], [2.793, 4.666, 3.971], [6.885, 8.25, 4.836], [2.48, 3.055, 8.89], [5.502, 8.667, 7.683], [4.291, 0.102, 9.532], [0.587, 7.051, 2.387]], "S": [[2.289, 7.433, 7.396], [8.911, 5.658, 0.184], [7.827, 7.33, 12.282], [2.423, 0.748, 1.243], [6.556, 4.129, 2.2], [10.294, 5.207, 11.421], [0.771, 4.337, 9.732], [10.008, 9.313, 8.383], [8.807, 5.526, 4.317], [0.994, 8.263, 4.243], [9.427, 9.642, 1.319], [10.297, 1.981, 3.117], [4.699, 5.525, 4.851], [6.557, 6.997, 6.652], [12.145, 1.113, 2.829], [12.052, 1.701, 11.929], [1.618, 11.768, 0.381], [11.535, 5.516, 2.419], [4.681, 0.96, 7.403], [4.777, 8.553, 3.8], [7.777, 10.25, 5.496], [5.63, 8.22, 9.91], [10.854, 5.51, 4.376], [7.088, 2.561, 11.747], [6.635, 10.623, 7.177], [5.779, 3.636, 9.036], [2.995, 10.917, 9.676], [9.295, 4.709, 9.694], [9.11, 8.899, 12.088], [8.302, 7.262, 3.331], [1.818, 11.647, 4.036], [5.783, 11.34, 12.017], [0.884, 8.357, 10.323], [11.695, 11.007, 10.991], [8.974, 0.143, 0.159], [1.308, 4.973, 5.704], [3.332, 9.088, 6.952], [1.81, 1.962, 6.986], [3.427, 8.377, 12.632], [6.376, 12.181, 10.222], [4.775, 10.523, 3.241], [3.258, 1.788, 10.673], [1.62, 4.827, 11.514], [4.122, 4.611, 8.312], [9.063, 0.553, 3.861], [10.258, 12.104, 10.02], [2.454, 5.665, 1.898], [7.632, 10.173, 2.05], [0.438, 3.179, 6.069], [10.172, 11.33, 8.135], [5.73, 0.626, 2.283], [9.568, 6.303, 8.457], [3.488, 2.554, 3.553], [0.73, 11.42, 5.788], [5.032, 5.27, 11.891], [11.529, 6.137, 7.813], [11.55, 11.077, 5.098], [6.287, 2.145, 7.707], [0.074, 8.657, 0.797], [8.735, 2.177, 0.178], [12.334, 7.66, 11.736], [3.77, 11.545, 4.699]], "Sb": [[11.392, 8.579, 4.901], [5.686, 3.363, 4.375], [12.406, 8.46, 7.77], [3.332, 6.572, 10.624], [0.652, 2.517, 1.123], [4.881, 6.694, 1.215], [5.275, 2.562, 0.816], [0.888, 0.031, 10.888]]}}, "structure_relaxed_by_dft": {"cubic_cell_side_angstrom": 12.679, "positions_angstrom": {"Ga": [[7.984, 0.001, 2.153], [4.511, 9.639, 10.931], [2.33, 4.506, 3.84], [6.606, 8.153, 4.791], [3.011, 2.979, 8.64], [5.53, 8.246, 7.646], [4.847, 0.038, 9.586], [0.65, 7.299, 2.606]], "S": [[2.151, 7.229, 8.52], [8.913, 6.18, 0.143], [8.061, 7.867, 12.061], [2.37, 0.403, 0.813], [6.013, 4.273, 2.518], [10.458, 5.484, 11.631], [1.177, 4.262, 9.061], [9.238, 9.334, 8.579], [8.674, 5.66, 3.839], [0.846, 7.951, 4.741], [9.834, 9.869, 1.49], [10.42, 2.528, 2.372], [3.93, 5.332, 5.197], [6.717, 6.766, 6.533], [11.849, 1.077, 2.251], [12.42, 1.82, 11.327], [1.649, 11.684, 12.212], [11.638, 5.774, 2.347], [5.642, 0.976, 7.629], [4.355, 8.342, 4.108], [7.321, 10.202, 5.489], [5.641, 7.84, 9.875], [10.649, 5.956, 4.169], [7.522, 2.946, 12.549], [6.067, 10.388, 7.127], [6.215, 3.607, 9.626], [3.556, 10.864, 9.265], [9.784, 4.482, 9.979], [9.306, 9.511, 12.224], [7.821, 7.344, 3.023], [1.62, 12.06, 4.217], [5.694, 10.943, 12.302], [0.63, 8.527, 10.629], [11.632, 11.2, 10.342], [9.269, 0.114, 0.252], [0.578, 4.228, 5.259], [3.172, 8.365, 7.282], [2.807, 1.964, 6.609], [3.303, 8.134, 12.259], [6.576, 12.226, 10.925], [4.266, 10.263, 3.376], [3.406, 1.664, 10.461], [1.67, 4.83, 10.942], [4.677, 4.614, 8.599], [8.956, 1.735, 3.46], [10.057, 12.289, 9.606], [2.262, 5.749, 1.873], [8.207, 10.473, 2.61], [0.86, 2.321, 5.969], [9.573, 11.242, 7.893], [5.848, 0.496, 2.6], [9.49, 5.908, 8.521], [3.229, 2.421, 3.256], [0.129, 11.398, 5.521], [5.084, 5.107, 12.195], [11.384, 6.484, 7.978], [11.23, 10.87, 4.346], [7.018, 2.403, 8.198], [0.428, 9.072, 1.207], [9.278, 2.067, 12.541], [12.413, 7.929, 12.33], [3.48, 11.478, 4.841]], "Sb": [[11.248, 8.55, 5.292], [5.076, 3.283, 4.714], [11.68, 8.964, 8.576], [3.702, 6.322, 10.545], [0.8, 2.316, 0.726], [4.714, 6.532, 1.48], [5.1, 2.329, 1.201], [1.186, 0.182, 10.085]]}}, "run_times": ["a learned potential's quench at 0.5 K/ps in LAMMPS, 4 melts to a run, 4 runs (400 atoms): 6,851 to 6,923 s each on 4 vCPUs (AMD EPYC).", "a learned potential's quench of 6 small cells in LAMMPS (78 atoms): 292 s on 4 vCPUs (AMD EPYC).", "r²SCAN-D3 relaxation, 6 runs (78 to 83 atoms): 116 to 448 s each on 16 vCPUs (AMD EPYC, Intel Xeon).", "r²SCAN-D3 single point, 6 runs (78 to 83 atoms): 8 to 14 s each on 16 vCPUs (AMD EPYC).", "HSE06 single point, 6 runs (78 to 83 atoms): 20 to 46 s each on 16 vCPUs (AMD EPYC, Intel Xeon)."]}